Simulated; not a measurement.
{"formula": "La2Ir4SnSi3", "space_group": "P-4m2", "property": "orbital make-up of the electronic states", "method": {"name": "r²SCAN, with Löwdin's projections of the states", "program": "our DFT code", "known_error": "In our tests on 61 crystals, our DFT code and VASP agreed within 0.05 eV on a centre and 1 point on a share nine times in ten, but another choice of orbitals often changes a share by 10 to 60% of itself, and typically moves a centre by 0.1 eV, or by 0.3 for an early metal's d and 0.7 for a metal's p."}, "notes": ["Our DFT code projects the states on free atoms' orbitals, made orthogonal by Löwdin's method, and our own script averages over energy, so counts and shares are approximate.", "A shell's centre is the mean energy of the middle 80% of its filled states, over all its element's atoms, and its marks are the means around their 10% and 90% points. Its count includes its share of the bonds, so a formally empty shell has one too.", "Energies are from the Fermi level, and states are counted down to −12 eV, or −17 for La 5d, Sn 5s, Sn 5p and Si 3p. A shell may have gaps between its marks, so its centre is a mean and needn't be a level. Weight in a distant band can pull a mark far out, and the centre too.", "Densities of states are of both spins, and are converged to about 5%, except beside narrow peaks and in dips. Those at the Fermi level are averaged over about 0.1 eV, so beside a steep edge they take in its tail.", "The rest of the states lies in shells that aren't named, such as most elements' outer s, or in no orbital, as between the atoms. Most metals' empty p shells aren't projected on, so their neighbours' counts and shares take in part of that weight.", "The d shell of La is wide enough to take in part of the neighbours' states, so its weight in the filled states and at the Fermi level can be too high.", "The f shell of La is empty in the free atom, so its count is mixed in from other states, and its weight in the filled states and at the Fermi level depends much on the projection.", "These states are calculated without spin–orbit coupling, which would split Ir 5d and Sn 5p."], "structure": {"cell": {"a": 4.25, "c": 10.271}, "sites": [["La", "2g", 0, 0.5, 0.2472], ["Ir", "1a", 0, 0, 0], ["Ir", "1b", 0.5, 0.5, 0], ["Ir", "2g", 0, 0.5, 0.6448], ["Sn", "1c", 0.5, 0.5, 0.5], ["Si", "1d", 0, 0, 0.5], ["Si", "2g", 0, 0.5, 0.8778]], "relaxed_in": "r²SCAN", "starting_structure": "a calculated one from the Alexandria database"}, "values": {"filled_shells": {"La 5d": {"electrons_per_atom": 2.2, "centre_eV": -3.0, "lower_mark_eV": -8.0, "upper_mark_eV": -0.3}, "La 4f": {"electrons_per_atom": 0.2, "centre_eV": -2.11, "lower_mark_eV": -5.2, "upper_mark_eV": -0.3}, "Ir 5d": {"electrons_per_atom": 8.1, "centre_eV": -3.16, "lower_mark_eV": -5.5, "upper_mark_eV": -1.4}, "Sn 5s": {"electrons_per_atom": 1.3, "centre_eV": -8.39, "lower_mark_eV": -10.7, "upper_mark_eV": -3.0}, "Sn 5p": {"electrons_per_atom": 2.6, "centre_eV": -4.11, "lower_mark_eV": -9.1, "upper_mark_eV": -0.6}, "Si 3p": {"electrons_per_atom": 2.8, "centre_eV": -4.05, "lower_mark_eV": -7.1, "upper_mark_eV": -0.9}}, "states_at_the_fermi_level_per_eV_per_atom": 0.42, "mean_states_per_eV_per_atom_in_ranges_from_the_fermi_level": {"−1.5 to 0 eV": 0.49, "−0.3 to 0 eV": 0.54, "0 to 0.3 eV": 0.37, "0 to 1.5 eV": 0.47}, "shares_at_the_fermi_level_percent": {"Ir 5d": 34, "La 5d": 23, "Si 3p": 18, "Sn 5p": 9, "La 4f": 3, "Sn 5s": 1, "the rest": 11}, "states_at_the_fermi_level_per_eV_per_atom_of_its_element": {"La 5d": 0.48, "La 4f": 0.071, "Ir 5d": 0.36, "Sn 5s": 0.034, "Sn 5p": 0.36, "Si 3p": 0.26}}, "ground_state": {"method": "r²SCAN", "program": "our DFT code", "energy_above_hull_meV_per_atom": 58, "magnetic_order": "none"}, "notes_on_the_results": {"notes": ["Within 1.5 eV of the Fermi level the density of states, per eV and atom and averaged over about 0.1 eV, is highest (0.76) at +0.90 eV. It stays above half of that from +0.43 to +1.33 eV. Within 1.5 eV of the Fermi level it is lowest (0.34) at the upper end of that range."]}, "run_times": {"this_property": ["Our DFT code, r²SCAN single point with density of states (10 atoms, 256 k-points, 1,792-point k-mesh for the density of states): 32 s on 16 vCPUs (AMD EPYC)."]}}